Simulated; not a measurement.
{"series": "The slip by 1/6[1 1 -2] on (1 1 1) in L1₂ crystals", "what_changes": "the crystal", "about": "These values are gathered from the members' own records, and the series may have further members that aren't given here. A pair of members is compared in the methods that have both. The methods disagree on it if two put it in opposite orders, each by more than any stated margin, and it's otherwise too close to tell if one is within that margin. Signs are counted likewise. A percentage is null where the mean size is within the margin. Agreement between methods doesn't show that they're right.", "quantities": [{"quantity": "the highest energy on the straight path, in mJ/m²", "methods_and_checks": [{"for": ["Al3Sc", "Ni3Si", "Ni3Ga", "Cu3Pd", "Cu3Pt", "Cu3Au", "Ir3Ta", "Pt3Ti"], "about": "r²SCAN relaxed a member in the DFT code, with plane waves and PAW, and any other functional is a single point on that structure, scaled to its own volume but for HSE06 and TASK. The energy of slip hasn't been checked against measurements."}, {"for": ["Ni3Al", "Ni3Fe", "Pt3Co"], "about": "The energy of slip hasn't been checked against measurements."}], "members": [{"member": "Al3Sc", "r2SCAN": 621.0, "PBEsol": 571.0, "RPBE": 500.0, "LDA": 614.0}, {"member": "Ni3Al"}, {"member": "Ni3Si", "r2SCAN": 709.0, "PBEsol": 693.0, "RPBE": 604.0, "LDA": 727.0}, {"member": "Ni3Fe"}, {"member": "Ni3Ga", "r2SCAN": 245.0, "PBEsol": 232.0, "RPBE": 200.0, "LDA": 236.0}, {"member": "Cu3Pd", "r2SCAN": 185.0, "PBEsol": 196.0, "RPBE": 157.0, "LDA": 206.0}, {"member": "Cu3Pt", "r2SCAN": 201.0, "PBEsol": 201.0, "RPBE": 170.0, "LDA": 209.0}, {"member": "Cu3Au", "r2SCAN": 197.0, "PBEsol": 201.0, "RPBE": 159.0, "LDA": 214.0}, {"member": "Ir3Ta", "r2SCAN": 1009.0, "PBEsol": 973.0, "RPBE": 881.0, "LDA": 989.0}, {"member": "Pt3Ti", "note": "r²SCAN gave atoms moments of up to 0.16 μB, though the host isn't a magnet. It tends to overstate metals' magnetism.", "r2SCAN": 610.0, "PBEsol": 593.0, "RPBE": 532.0, "LDA": 607.0}, {"member": "Pt3Co"}]}]}